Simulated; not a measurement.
{"material": "amorphous Al₀.₆Si₀.₄O₁.₇ on InGaP₂", "family": "amorphous insulators on silicon, germanium and other cubic channels", "design": {"channel": "InGaP2", "host": "Al", "guest": "Si", "share": 0.4, "nitrogen": 0}, "what": "one periodic stack of amorphous Al₀.₆Si₀.₄O₁.₇ and InGaP₂(001), with two interfaces", "formula": "Al34Ga24In24O109P40Si23", "method": "A stack is periodic, with two abrupt interfaces on InGaP₂(001), and has no native oxide, interlayer, hydrogen or fixed charge. Both of the channel's faces end in Ga and In. The insulator has just enough extra anions to take the electrons of the faces' cut bonds. The channel is an unstrained, ordered cell of eight atoms, and not a random alloy. The insulator was melted and quenched between the faces by the learned potential PET-MAD, with every mass set to 25 u, under restraints that keep the channel whole, its back bonds free of anions, the anions apart and the film unpolarised. Then r²SCAN relaxed it for up to about eight steps at one k-point, with the channel's inner planes held, and lined up the two sides by the potentials at their atoms. The insulator's edges are medians over 6 cells of the glass alone, which PET-MAD quenched and r²SCAN relaxed. They are from PBE0 with 1/ε∞ of exact exchange, in one snapshot of PET-MAD's zero-point and 300 K vibrations. The channel's edges are HSE06's at r²SCAN's lattice, with the valence edge raised as spin–orbit coupling raises r²SCAN's. The code is our DFT code, but for the channel's lattice and spin–orbit shift and the glass's ε∞, which are VASP's.", "check_against_measurements": {"summary": "This method failed its check, against internal photoemission from one group on 12 channels and photoemission from seven groups on silicon. Between channels, a change in the insulator's conduction edge over the channel's valence edge was 0.68 eV off (root mean square), where 0.5 was allowed and predicting no change gives 0.70. A change of insulator was 0.69 eV off for electrons, against 0.64, and 0.87 for holes, against 0.92. Without silica, both were about twice as far off as predicting no change. Against internal photoemission, the conduction edges of insulators other than silica lay 0.5 eV too low on silicon, on average, and 0.5 eV too high on germanium. Barriers for holes were 0.7 eV too high on average, and Al₂O₃'s and HfO₂'s on silicon 0.9 to 2.3 eV too high. Nine of the alloy channels weren't compared, SiGe among them. The channel's gap, which the barrier for electrons subtracts, is unchecked, as are the density, the permittivity and the bonds.", "properties": {}}, "caveats": ["The potential feels no long-range field, and it sets where the ions near the interface end up, and so the interface's dipole. Melting eight pairs again in r²SCAN moved their mean barriers by up to 0.7 eV, and the standard errors leave that out.", "A stack has a gap if r²SCAN gives it over 0.3 eV at its one k-point. The others are averaged in, and the mean is unsound if they are the majority.", "By our own rule, a cell is partly crystallised if its cations' strongest Bragg peak is over half a perfect crystal's. Glassy ones have 0.15 to 0.4 of it, and some lie between.", "The hybrid's gaps of these glasses can miss those of real films by about 2 eV either way. Silica's is 9.9 eV against a measured 8.9 (Afanas'ev and Stesmans, 2000)."], "this_stack": {"electron_barrier_ev": 2.972, "hole_barrier_ev": 3.427, "r2scan_gap_at_one_k_point_ev": 2.072}, "mean_of_all_stacks": {"electron_barrier_ev": 2.999, "hole_barrier_ev": 3.4, "percent_with_a_gap": 100.0}, "partly_crystallised": false, "strongest_bragg_peak_of_the_cations": 0.201, "mean_atom_of_the_channel_faces": {"bonds_to_insulator_anions": 2.188, "bonds_to_insulator_cations": 0.375, "bonds_along_the_face": 0.0, "share_with_under_four_bonds": 0.062}, "largest_force_left_ev_angstrom": 0.057, "quench_ps": 14.1, "structure_from_learned_potential": {"lattice_angstrom": [[11.355, 0.0, 0.0], [0.0, 11.355, 0.0], [0.0, 0.0, 32.63]], "sites_fractional": [["Ga", 0.0264, 0.0468, 0.4297], ["In", 0.256, 0.2719, 0.4394], ["Ga", 0.0213, 0.5254, 0.4347], ["In", 0.2419, 0.7597, 0.4347], ["Ga", 0.4692, 0.9861, 0.4207], ["In", 0.7119, 0.2377, 0.4377], ["Ga", 0.4969, 0.5128, 0.4246], ["In", 0.7264, 0.7293, 0.4356], ["P", 0.117, 0.3818, 0.3925], ["P", 0.3831, 0.1454, 0.3901], ["P", 0.1107, 0.8875, 0.3918], ["P", 0.3769, 0.6409, 0.3886], ["P", 0.6185, 0.3803, 0.3878], ["P", 0.8782, 0.1437, 0.3928], ["P", 0.6106, 0.8715, 0.3896], ["P", 0.8863, 0.6315, 0.3928], ["Ga", 0.0006, 0.2569, 0.3484], ["In", 0.252, 0.0046, 0.3478], ["Ga", 0.9989, 0.7561, 0.3488], ["In", 0.2506, 0.5017, 0.3476], ["Ga", 0.5043, 0.2558, 0.3459], ["In", 0.7538, 0.0023, 0.3495], ["Ga", 0.4984, 0.7521, 0.3455], ["In", 0.7591, 0.5046, 0.3476], ["P", 0.1144, 0.125, 0.3045], ["P", 0.3856, 0.375, 0.3045], ["P", 0.1144, 0.625, 0.3045], ["P", 0.3856, 0.875, 0.3045], ["P", 0.6144, 0.125, 0.3045], ["P", 0.8856, 0.375, 0.3045], ["P", 0.6144, 0.625, 0.3045], ["P", 0.8856, 0.875, 0.3045], ["Ga", 0.0, 0.0, 0.261], ["In", 0.25, 0.25, 0.261], ["Ga", 0.0, 0.5, 0.261], ["In", 0.25, 0.75, 0.261], ["Ga", 0.5, 0.0, 0.261], ["In", 0.75, 0.25, 0.261], ["Ga", 0.5, 0.5, 0.261], ["In", 0.75, 0.75, 0.261], ["P", 0.1144, 0.375, 0.2175], ["P", 0.3856, 0.125, 0.2175], ["P", 0.1144, 0.875, 0.2175], ["P", 0.3856, 0.625, 0.2175], ["P", 0.6144, 0.375, 0.2175], ["P", 0.8856, 0.125, 0.2175], ["P", 0.6144, 0.875, 0.2175], ["P", 0.8856, 0.625, 0.2175], ["Ga", 0.0, 0.25, 0.174], ["In", 0.25, 0.0, 0.174], ["Ga", 0.0, 0.75, 0.174], ["In", 0.25, 0.5, 0.174], ["Ga", 0.5, 0.25, 0.174], ["In", 0.75, 0.0, 0.174], ["Ga", 0.5, 0.75, 0.174], ["In", 0.75, 0.5, 0.174], ["P", 0.1144, 0.125, 0.1305], ["P", 0.3856, 0.375, 0.1305], ["P", 0.1144, 0.625, 0.1305], ["P", 0.3856, 0.875, 0.1305], ["P", 0.6144, 0.125, 0.1305], ["P", 0.8856, 0.375, 0.1305], ["P", 0.6144, 0.625, 0.1305], ["P", 0.8856, 0.875, 0.1305], ["Ga", 1.0, 0.0033, 0.0873], ["In", 0.2501, 0.2501, 0.0862], ["Ga", 0.0037, 0.5073, 0.0851], ["In", 0.2502, 0.7435, 0.0863], ["Ga", 0.5016, 0.0028, 0.0891], ["In", 0.7553, 0.245, 0.0889], ["Ga", 0.5008, 0.4963, 0.0882], ["In", 0.7621, 0.7423, 0.086], ["P", 0.1232, 0.3852, 0.043], ["P", 0.401, 0.1318, 0.043], ["P", 0.122, 0.8843, 0.0465], ["P", 0.3769, 0.6029, 0.0431], ["P", 0.6272, 0.3775, 0.0482], ["P", 0.8859, 0.1272, 0.0429], ["P", 0.6196, 0.8774, 0.049], ["P", 0.9016, 0.6332, 0.0372], ["Ga", 0.9901, 0.2756, 0.0039], ["In", 0.2845, 0.9821, 0.0065], ["Ga", 0.0179, 0.7799, 0.9955], ["In", 0.2864, 0.4473, 0.9914], ["Ga", 0.5327, 0.2488, 0.0024], ["In", 0.7457, 0.9978, 0.003], ["Ga", 0.5052, 0.7385, 0.0147], ["In", 0.7509, 0.5023, 0.0016], ["Al", 0.4724, 0.3454, 0.4965], ["O", 0.8524, 0.3699, 0.6708], ["Si", 0.3882, 0.3787, 0.8411], ["O", 0.3173, 0.694, 0.7669], ["O", 0.8318, 0.1232, 0.6841], ["O", 0.6091, 0.1533, 0.8902], ["O", 0.5469, 0.604, 0.7538], ["O", 0.3449, 0.8246, 0.9033], ["Al", 0.6847, 0.1937, 0.5207], ["Si", 0.8445, 0.4381, 0.5044], ["Si", 0.7796, 0.3787, 0.714], ["Al", 0.4002, 0.8361, 0.8522], ["Al", 0.6279, 0.6002, 0.5114], ["Si", 0.7018, 0.1414, 0.9262], ["Al", 0.8185, 0.3673, 0.9274], ["O", 0.2312, 0.8475, 0.5879], ["O", 0.0334, 0.7413, 0.8339], ["Al", 0.0897, 0.8384, 0.7027], ["Al", 0.6162, 0.3234, 0.6507], ["Si", 0.9681, 0.2634, 0.7711], ["O", 0.5734, 0.8561, 0.774], ["O", 0.2315, 0.0237, 0.5324], ["Si", 0.9171, 0.2523, 0.5603], ["O", 0.9607, 0.9613, 0.825], ["O", 0.2338, 0.7897, 0.4971], ["O", 0.6461, 0.1715, 0.6375], ["O", 0.0579, 0.9882, 0.6907], ["O", 0.2897, 0.8713, 0.8186], ["Al", 0.1971, 0.8517, 0.9218], ["O", 0.5072, 0.5813, 0.9192], ["O", 0.103, 0.1798, 0.9812], ["O", 0.6466, 0.9835, 0.7063], ["Al", 0.4796, 0.6783, 0.6449], ["Al", 0.8589, 0.763, 0.7277], ["O", 0.1699, 0.1935, 0.9056], ["Si", 0.968, 0.4061, 0.8486], ["O", 0.0442, 0.9597, 0.5555], ["O", 0.1668, 0.4546, 0.6838], ["O", 0.9397, 0.8086, 0.604], ["O", 0.6794, 0.405, 0.6095], ["O", 0.4658, 0.3335, 0.6503], ["Al", 0.4394, 0.6345, 0.7892], ["O", 0.2338, 0.4141, 0.9338], ["Si", 0.1757, 0.9733, 0.5776], ["O", 0.8268, 0.6546, 0.8387], ["Al", 0.1688, 0.091, 0.666], ["O", 0.5186, 0.9468, 0.8484], ["Si", 0.3913, 0.1601, 0.8035], ["Si", 0.9594, 0.8364, 0.5566], ["Al", 0.2252, 0.7376, 0.6238], ["O", 0.4205, 0.1229, 0.6202], ["O", 0.8937, 0.878, 0.9752], ["O", 0.2148, 0.8044, 0.6728], ["Al", 0.5935, 0.8505, 0.7204], ["Si", 0.9465, 0.6491, 0.812], ["Si", 0.5836, 0.9706, 0.8024], ["O", 0.7162, 0.0167, 0.8065], ["O", 0.8032, 0.1733, 0.5554], ["Si", 0.1146, 0.1055, 0.9394], ["O", 0.2546, 0.3535, 0.855], ["Si", 0.4052, 0.2068, 0.6597], ["Si", 0.0083, 0.8666, 0.8566], ["Si", 0.6328, 0.6024, 0.7154], ["O", 0.9146, 0.6762, 0.7658], ["O", 0.4051, 0.3986, 0.451], ["O", 0.2233, 0.4186, 0.5976], ["O", 0.998, 0.516, 0.8196], ["O", 0.3629, 0.9277, 0.4548], ["O", 0.4707, 0.3897, 0.8816], ["O", 0.8432, 0.8897, 0.5334], ["Al", 0.1517, 0.6644, 0.5131], ["Al", 0.5008, 0.5703, 0.8645], ["Si", 0.2682, 0.8256, 0.7732], ["O", 0.5161, 0.7653, 0.6043], ["O", 0.9268, 0.2854, 0.6093], ["O", 0.5662, 0.2256, 0.4812], ["Al", 0.5582, 0.3929, 0.5727], ["O", 0.4736, 0.7064, 0.8384], ["Si", 0.7629, 0.5713, 0.8708], ["Al", 0.625, 0.6755, 0.9375], ["Al", 0.839, 0.4302, 0.6123], ["O", 0.0251, 0.7287, 0.534], ["O", 0.142, 0.1324, 0.4611], ["O", 0.1288, 0.6212, 0.4597], ["O", 0.7054, 0.7342, 0.7151], ["O", 0.5744, 0.234, 0.5608], ["O", 0.6776, 0.4153, 0.9437], ["O", 0.9583, 0.4406, 0.4758], ["O", 0.1229, 0.7576, 0.955], ["O", 0.4493, 0.3584, 0.9708], ["O", 0.2461, 0.5651, 0.5369], ["O", 0.8959, 0.3825, 0.9741], ["Al", 0.4527, 0.881, 0.9389], ["O", 0.9571, 0.2901, 0.8202], ["Al", 0.3423, 0.8705, 0.6915], ["O", 0.1399, 0.8377, 0.7527], ["O", 0.8728, 0.5691, 0.6245], ["O", 0.7393, 0.5104, 0.7221], ["O", 0.9875, 0.0498, 0.9277], ["O", 0.6456, 0.1582, 0.9736], ["O", 0.2692, 0.2266, 0.6772], ["O", 0.3311, 0.6306, 0.6374], ["Al", 0.3793, 0.0664, 0.7317], ["O", 0.5722, 0.5816, 0.6717], ["O", 0.9035, 0.8559, 0.8924], ["O", 0.7611, 0.0079, 0.9351], ["O", 0.0502, 0.3814, 0.8874], ["O", 0.8817, 0.3982, 0.5522], ["Al", 0.4805, 0.0744, 0.8833], ["O", 0.6235, 0.6439, 0.9902], ["O", 0.9333, 0.1219, 0.7629], ["O", 0.8554, 0.3317, 0.7513], ["O", 0.1642, 0.0639, 0.6138], ["O", 0.3971, 0.8408, 0.9875], ["O", 0.573, 0.4512, 0.521], ["O", 0.1251, 0.9022, 0.8797], ["O", 0.0885, 0.3009, 0.7505], ["O", 0.5897, 0.615, 0.4577], ["O", 0.813, 0.8755, 0.4534], ["Si", 0.5501, 0.8388, 0.5636], ["O", 0.4336, 0.2971, 0.8044], ["Al", 0.6574, 0.1241, 0.6893], ["O", 0.3729, 0.128, 0.8507], ["O", 0.4437, 0.0293, 0.9316], ["O", 0.3597, 0.9085, 0.7441], ["Si", 0.309, 0.4533, 0.5599], ["Al", 0.8589, 0.999, 0.7901], ["Si", 0.8929, 0.944, 0.9302], ["O", 0.4044, 0.5127, 0.8237], ["O", 0.964, 0.7526, 0.6869], ["O", 0.6177, 0.7384, 0.5344], ["O", 0.477, 0.7979, 0.6855], ["O", 0.5865, 0.818, 0.9319], ["O", 0.8132, 0.2217, 0.9162], ["O", 0.4404, 0.883, 0.5368], ["Al", 0.1529, 0.316, 0.7014], ["O", 0.6666, 0.2939, 0.7028], ["O", 0.4372, 0.4814, 0.5815], ["O", 0.057, 0.2071, 0.6773], ["O", 0.4988, 0.0772, 0.7824], ["O", 0.9654, 0.0191, 0.4825], ["Al", 0.3243, 0.9103, 0.5074], ["O", 0.1102, 0.6366, 0.6257], ["O", 0.2989, 0.0173, 0.6854], ["Al", 0.9628, 0.6845, 0.6343], ["O", 0.734, 0.0712, 0.4878], ["Al", 0.9172, 0.231, 0.6588], ["O", 0.7567, 0.6277, 0.9157], ["Al", 0.2107, 0.5142, 0.6386], ["Al", 0.0862, 0.0851, 0.5121], ["Si", 0.8298, 0.9635, 0.4912], ["O", 0.6054, 0.9692, 0.5777], ["Al", 0.9296, 0.0401, 0.7142], ["O", 0.8466, 0.4446, 0.8771], ["Al", 0.527, 0.4262, 0.9301], ["O", 0.2028, 0.9932, 0.9492], ["O", 0.3438, 0.3461, 0.5269], ["Si", 0.183, 0.3346, 0.8977], ["O", 0.8713, 0.9163, 0.742], ["O", 0.2956, 0.1423, 0.7679], ["Al", 0.5593, 0.1064, 0.5965], ["O", 0.7773, 0.5616, 0.5057], ["O", 0.7693, 0.3185, 0.492], ["O", 0.0329, 0.2078, 0.5381], ["O", 0.4811, 0.1488, 0.6996], ["O", 0.6422, 0.5295, 0.8519]]}, "structure_after_r2scan": {"lattice_angstrom": [[11.355, 0.0, 0.0], [0.0, 11.355, 0.0], [0.0, 0.0, 32.63]], "sites_fractional": [["Ga", 0.0225, 0.0397, 0.4317], ["In", 0.248, 0.2708, 0.4502], ["Ga", 0.0156, 0.5125, 0.4338], ["In", 0.2374, 0.7525, 0.4342], ["Ga", 0.4643, 0.9849, 0.4231], ["In", 0.711, 0.24, 0.4347], ["Ga", 0.4975, 0.5109, 0.4238], ["In", 0.7205, 0.7225, 0.4341], ["P", 0.1188, 0.3708, 0.3945], ["P", 0.3768, 0.147, 0.3941], ["P", 0.1081, 0.8845, 0.3921], ["P", 0.3762, 0.6385, 0.3883], ["P", 0.6165, 0.3802, 0.3859], ["P", 0.8772, 0.1392, 0.3934], ["P", 0.6053, 0.8697, 0.3904], ["P", 0.8842, 0.6266, 0.3928], ["Ga", 1.0, 0.2537, 0.3488], ["In", 0.2521, 0.0049, 0.3493], ["Ga", 0.9971, 0.7531, 0.349], ["In", 0.2475, 0.4966, 0.3487], ["Ga", 0.4988, 0.2509, 0.3468], ["In", 0.7509, 0.9985, 0.35], ["Ga", 0.4968, 0.7507, 0.3453], ["In", 0.7583, 0.5041, 0.3467], ["P", 0.1144, 0.125, 0.3045], ["P", 0.3856, 0.375, 0.3045], ["P", 0.1144, 0.625, 0.3045], ["P", 0.3856, 0.875, 0.3045], ["P", 0.6144, 0.125, 0.3045], ["P", 0.8856, 0.375, 0.3045], ["P", 0.6144, 0.625, 0.3045], ["P", 0.8856, 0.875, 0.3045], ["Ga", 0.0, 0.0, 0.261], ["In", 0.25, 0.25, 0.261], ["Ga", 0.0, 0.5, 0.261], ["In", 0.25, 0.75, 0.261], ["Ga", 0.5, 0.0, 0.261], ["In", 0.75, 0.25, 0.261], ["Ga", 0.5, 0.5, 0.261], ["In", 0.75, 0.75, 0.261], ["P", 0.1144, 0.375, 0.2175], ["P", 0.3856, 0.125, 0.2175], ["P", 0.1144, 0.875, 0.2175], ["P", 0.3856, 0.625, 0.2175], ["P", 0.6144, 0.375, 0.2175], ["P", 0.8856, 0.125, 0.2175], ["P", 0.6144, 0.875, 0.2175], ["P", 0.8856, 0.625, 0.2175], ["Ga", 0.0, 0.25, 0.174], ["In", 0.25, 0.0, 0.174], ["Ga", 0.0, 0.75, 0.174], ["In", 0.25, 0.5, 0.174], ["Ga", 0.5, 0.25, 0.174], ["In", 0.75, 0.0, 0.174], ["Ga", 0.5, 0.75, 0.174], ["In", 0.75, 0.5, 0.174], ["P", 0.1144, 0.125, 0.1305], ["P", 0.3856, 0.375, 0.1305], ["P", 0.1144, 0.625, 0.1305], ["P", 0.3856, 0.875, 0.1305], ["P", 0.6144, 0.125, 0.1305], ["P", 0.8856, 0.375, 0.1305], ["P", 0.6144, 0.625, 0.1305], ["P", 0.8856, 0.875, 0.1305], ["Ga", 0.0024, 0.0004, 0.0874], ["In", 0.2516, 0.2472, 0.0858], ["Ga", 0.0047, 0.5035, 0.0852], ["In", 0.2523, 0.7411, 0.0858], ["Ga", 0.5031, 0.9992, 0.0889], ["In", 0.7564, 0.2432, 0.089], ["Ga", 0.5015, 0.4937, 0.0878], ["In", 0.7633, 0.7397, 0.0862], ["P", 0.1201, 0.3781, 0.0419], ["P", 0.3997, 0.1248, 0.0426], ["P", 0.1228, 0.8811, 0.0458], ["P", 0.3741, 0.5942, 0.0424], ["P", 0.626, 0.3721, 0.0475], ["P", 0.8842, 0.121, 0.0431], ["P", 0.6175, 0.8697, 0.0485], ["P", 0.9, 0.6259, 0.0374], ["Ga", 0.9869, 0.2655, 0.003], ["In", 0.2864, 0.9748, 0.0042], ["Ga", 0.0165, 0.7692, 0.997], ["In", 0.2812, 0.4362, 0.9898], ["Ga", 0.5324, 0.2397, 0.0026], ["In", 0.7462, 0.9892, 0.0034], ["Ga", 0.5055, 0.7272, 0.0143], ["In", 0.7509, 0.4934, 0.0004], ["Al", 0.4732, 0.3311, 0.4926], ["O", 0.8416, 0.3425, 0.6718], ["Si", 0.3812, 0.3539, 0.8401], ["O", 0.3062, 0.6678, 0.7669], ["O", 0.82, 0.0948, 0.6848], ["O", 0.6035, 0.1311, 0.8895], ["O", 0.536, 0.5783, 0.7533], ["O", 0.3377, 0.8048, 0.9036], ["Al", 0.6828, 0.1687, 0.518], ["Si", 0.8464, 0.4172, 0.5052], ["Si", 0.7685, 0.3496, 0.715], ["Al", 0.3915, 0.8119, 0.8522], ["Al", 0.6299, 0.58, 0.5117], ["Si", 0.696, 0.1234, 0.9258], ["Al", 0.8109, 0.3492, 0.927], ["O", 0.2249, 0.8182, 0.5891], ["O", 0.024, 0.7107, 0.8353], ["Al", 0.0806, 0.8076, 0.7026], ["Al", 0.6033, 0.2981, 0.6514], ["Si", 0.959, 0.2346, 0.7711], ["O", 0.565, 0.8278, 0.7741], ["O", 0.2286, 0.9991, 0.5342], ["Si", 0.913, 0.2284, 0.5609], ["O", 0.9506, 0.9287, 0.8246], ["O", 0.2333, 0.7688, 0.4974], ["O", 0.6353, 0.147, 0.6375], ["O", 0.0482, 0.9567, 0.6902], ["O", 0.2809, 0.8463, 0.8187], ["Al", 0.1904, 0.8327, 0.9222], ["O", 0.5003, 0.5615, 0.9184], ["O", 0.0941, 0.1644, 0.9797], ["O", 0.6329, 0.9539, 0.7051], ["Al", 0.4695, 0.6477, 0.6459], ["Al", 0.8498, 0.7355, 0.7264], ["O", 0.1626, 0.1739, 0.9043], ["Si", 0.9589, 0.3809, 0.8475], ["O", 0.041, 0.9313, 0.5549], ["O", 0.1575, 0.4194, 0.6793], ["O", 0.9339, 0.7788, 0.6026], ["O", 0.6678, 0.3771, 0.6095], ["O", 0.453, 0.3074, 0.6518], ["Al", 0.4292, 0.6094, 0.7888], ["O", 0.2267, 0.3938, 0.9326], ["Si", 0.1707, 0.9441, 0.5781], ["O", 0.8153, 0.6292, 0.836], ["Al", 0.1582, 0.0594, 0.6661], ["O", 0.5109, 0.9217, 0.8482], ["Si", 0.385, 0.1338, 0.8031], ["Si", 0.955, 0.8092, 0.5554], ["Al", 0.2175, 0.7055, 0.624], ["O", 0.4119, 0.0988, 0.6187], ["O", 0.8915, 0.8667, 0.9761], ["O", 0.2065, 0.7697, 0.6735], ["Al", 0.5833, 0.8209, 0.7205], ["Si", 0.9379, 0.6228, 0.8109], ["Si", 0.5758, 0.9434, 0.8021], ["O", 0.7084, 0.9897, 0.8059], ["O", 0.8004, 0.15, 0.5532], ["Si", 0.1062, 0.0882, 0.9383], ["O", 0.2472, 0.3305, 0.8536], ["Si", 0.3943, 0.1788, 0.6592], ["Si", 0.9992, 0.8375, 0.8572], ["Si", 0.6241, 0.5738, 0.7156], ["O", 0.9101, 0.652, 0.7645], ["O", 0.4096, 0.3969, 0.4495], ["O", 0.2019, 0.3868, 0.5911], ["O", 0.9874, 0.4886, 0.8174], ["O", 0.3607, 0.917, 0.4565], ["O", 0.4614, 0.3701, 0.8812], ["O", 0.8398, 0.8644, 0.5325], ["Al", 0.1484, 0.6426, 0.5105], ["Al", 0.4912, 0.5448, 0.8638], ["Si", 0.2585, 0.7998, 0.7735], ["O", 0.5054, 0.7349, 0.6055], ["O", 0.9128, 0.2574, 0.6103], ["O", 0.5672, 0.2117, 0.478], ["Al", 0.5549, 0.3604, 0.5706], ["O", 0.462, 0.681, 0.8382], ["Si", 0.7537, 0.5474, 0.8691], ["Al", 0.6184, 0.6571, 0.9358], ["Al", 0.8282, 0.4023, 0.6132], ["O", 0.0214, 0.7028, 0.5323], ["O", 0.1386, 0.1189, 0.4643], ["O", 0.1249, 0.61, 0.4568], ["O", 0.6962, 0.7054, 0.7148], ["O", 0.5706, 0.2037, 0.5584], ["O", 0.6701, 0.3954, 0.9432], ["O", 0.9598, 0.4249, 0.4763], ["O", 0.1208, 0.7395, 0.9568], ["O", 0.4431, 0.3455, 0.9712], ["O", 0.2387, 0.5326, 0.531], ["O", 0.8906, 0.3709, 0.9729], ["Al", 0.4471, 0.862, 0.9383], ["O", 0.9492, 0.2625, 0.8202], ["Al", 0.332, 0.8394, 0.6922], ["O", 0.131, 0.8124, 0.7526], ["O", 0.8608, 0.5417, 0.6249], ["O", 0.7294, 0.4815, 0.7239], ["O", 0.9806, 0.0313, 0.9256], ["O", 0.6411, 0.1437, 0.9732], ["O", 0.2578, 0.1946, 0.6769], ["O", 0.3231, 0.5944, 0.635], ["Al", 0.3691, 0.0384, 0.7311], ["O", 0.5646, 0.5504, 0.6717], ["O", 0.896, 0.8317, 0.8938], ["O", 0.7551, 0.9899, 0.9348], ["O", 0.0427, 0.3614, 0.8862], ["O", 0.8799, 0.3741, 0.553], ["Al", 0.4752, 0.0517, 0.8828], ["O", 0.6217, 0.632, 0.9889], ["O", 0.9267, 0.0925, 0.7628], ["O", 0.8438, 0.3004, 0.7521], ["O", 0.1551, 0.0346, 0.6142], ["O", 0.3951, 0.8284, 0.9877], ["O", 0.5706, 0.4303, 0.5208], ["O", 0.1167, 0.8745, 0.8795], ["O", 0.0779, 0.2746, 0.7496], ["O", 0.5924, 0.6044, 0.4586], ["O", 0.8222, 0.8572, 0.4523], ["Si", 0.5448, 0.811, 0.5658], ["O", 0.4289, 0.2704, 0.8042], ["Al", 0.6466, 0.0948, 0.6888], ["O", 0.3664, 0.103, 0.8503], ["O", 0.4366, 0.0105, 0.9314], ["O", 0.3515, 0.8812, 0.7444], ["Si", 0.2901, 0.4153, 0.5535], ["Al", 0.8509, 0.9698, 0.7896], ["Si", 0.8866, 0.9256, 0.9301], ["O", 0.397, 0.4868, 0.8222], ["O", 0.9552, 0.7234, 0.6857], ["O", 0.6166, 0.7127, 0.5376], ["O", 0.4657, 0.7649, 0.6865], ["O", 0.5796, 0.7991, 0.9294], ["O", 0.8076, 0.2035, 0.916], ["O", 0.4373, 0.8555, 0.5379], ["Al", 0.1417, 0.2853, 0.7003], ["O", 0.655, 0.2663, 0.7032], ["O", 0.418, 0.423, 0.5758], ["O", 0.0444, 0.1748, 0.6777], ["O", 0.4914, 0.0498, 0.782], ["O", 0.9601, 0.0062, 0.484], ["Al", 0.323, 0.8894, 0.5084], ["O", 0.1015, 0.6052, 0.6239], ["O", 0.2883, 0.9854, 0.6852], ["Al", 0.9544, 0.6552, 0.6331], ["O", 0.724, 0.0416, 0.4883], ["Al", 0.9048, 0.2028, 0.6595], ["O", 0.7489, 0.6056, 0.9139], ["Al", 0.1999, 0.4793, 0.6339], ["Al", 0.0834, 0.0636, 0.5141], ["Si", 0.8274, 0.9428, 0.4912], ["O", 0.5993, 0.94, 0.5808], ["Al", 0.9214, 0.0123, 0.7139], ["O", 0.838, 0.4217, 0.8758], ["Al", 0.5205, 0.4071, 0.9295], ["O", 0.1944, 0.9762, 0.9484], ["O", 0.3227, 0.3134, 0.515], ["Si", 0.1755, 0.3147, 0.8965], ["O", 0.8611, 0.8885, 0.7412], ["O", 0.2888, 0.1165, 0.7676], ["Al", 0.5524, 0.0799, 0.596], ["O", 0.7773, 0.5388, 0.5074], ["O", 0.7713, 0.2984, 0.4915], ["O", 0.0333, 0.1852, 0.5415], ["O", 0.4701, 0.1193, 0.6987], ["O", 0.6325, 0.5047, 0.851]]}, "definitions": "The barrier for holes is the channel's valence edge less the insulator's, and that for electrons is the insulator's conduction edge less the channel's. By our own rule, the glass's valence edge passes over one filled level for every 20 anions, which in oxides usually puts it 0.2 to 0.7 eV under the highest, and with nitrogen can put it further. Its conduction edge passes over up to as many empty levels that are spread over fewer than ten atoms.", "run_times": ["r²SCAN and HSE06 on the channel's crystal in our DFT code (8 atoms): 85 s on 16 vCPUs (Intel Xeon).", "melt, quench and vibrations of the glass with PET-MAD, 6 runs (116 atoms): 2,317 to 2,415 s each on 4 vCPUs (AMD EPYC).", "r²SCAN relaxation of the glass in our DFT code, 6 runs (116 atoms): 118 to 211 s each on 16 vCPUs (AMD EPYC, Intel Xeon).", "levels of the glass in our DFT code, once with HSE06 and twice with dielectric-dependent PBE0, 6 runs (116 atoms): 167 to 314 s each on 16 vCPUs (AMD EPYC, Intel Xeon).", "melt and quench of the insulator on the channel with PET-MAD, 10 runs (254 atoms): 779 to 1,832 s each on 16 vCPUs (AMD EPYC, Intel Xeon).", "r²SCAN relaxation of the stack in our DFT code, 10 runs (254 atoms): 167 to 515 s each on 16 vCPUs (AMD EPYC, Intel Xeon)."]}